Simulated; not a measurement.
{"formula": "Zr5ZnSn3", "space_group": "P6_3/mcm", "property": "relaxed structure and formation energy", "method": {"name": "r²SCAN", "program": "dft", "known_error": "On alloys and other crystals with few anions or none in our tests, it missed measured formation enthalpies by 0.05 eV per atom and volumes by 1.5% on average."}, "notes": ["A learned potential took the relaxation's first steps, and DFT finished it. No distortion of lower symmetry was looked for, except any that an order of spins or orbitals brings, so the crystal may be unstable against one.", "The values with spin–orbit coupling rest on a further run, with no atom moved. All the others leave it out.", "The hull is built from a list of measured and predicted phases of these elements, in the same method. Most of those were relaxed by a learned potential and then loosely by DFT, which in a few left the potential's cell as it was.", "In our tests the cohesive energies of 22 transition metals missed by 0.4 eV per atom on average, and a compound carries its elements' errors in proportion.", "The states at the Fermi level are averaged over about 0.1 eV.", "A label such as Zr1 counts that element's sites, in the structure's order.", "The formation energy is relative to ω-Zr (lower in r²SCAN than its usual form), hcp Zn and grey Sn.", "Our list of phases has no other structure of this formula, so none was compared.", "r²SCAN puts grey tin, the reference for Sn, about 0.1 eV per atom too far below white tin, the metal (against the real difference in Mehl et al., arXiv:2010.07168). So a metal's formation energy can be about 0.1 eV too high for each Sn atom, as our fit to measured intermetallics also finds, with a wide scatter. That changes its energy above the hull only where elemental Sn is a competing phase."], "structure": {"cell": {"a": 8.678, "c": 5.883}, "sites": [["Zr", "4d", "1/3", "2/3", 0], ["Zr", "6g", 0.2665, 0, 0.25], ["Zn", "2b", 0, 0, 0], ["Sn", "6g", 0.6151, 0, 0.25]], "relaxed_in": "r²SCAN", "before_relaxation": {"source": "a calculated one from the Materials Project", "space_group": "P6_3/mcm", "cell": {"a": 8.683, "c": 5.879}, "sites": [["Zr", "4d", "1/3", "2/3", 0], ["Zr", "6g", 0.2671, 0, 0.25], ["Zn", "2b", 0, 0, 0], ["Sn", "6g", 0.6151, 0, 0.25]]}}, "values": {"formation_energy_eV_per_atom": -0.644, "energy_above_hull_meV_per_atom": 0, "cohesive_energy_eV_per_atom": 5.06, "band_gap_eV": 0.0, "states_at_fermi_level_per_eV_per_atom": 0.67, "unenhanced_sommerfeld_coefficient_mJ_per_K2_per_mol_of_atoms": 1.58, "density_g_per_cm3": 7.6, "volume_Å3_per_atom": 21.32, "magnetic_order": "none", "formation_energy_with_spin_orbit_eV_per_atom": -0.645, "band_gap_with_spin_orbit_eV": 0.0, "states_at_fermi_level_with_spin_orbit_per_eV_per_atom": 0.67, "dimensions_of_bonding": 3, "is_polar": false, "nearest_neighbours_Å": {"Zr–Zn": 2.74, "Zr–Zr": 2.94, "Zr–Sn": 2.96}, "neighbours": {"Zr1": "8 Zr (2 at 2.94 and 6 at 3.54 Å) and 6 Sn at 3.07 Å", "Zr2": "2 Zn at 2.74 Å, 5 Sn (2 at 2.96, 1 at 3.02 and 2 at 3.12 Å) and 8 Zr (4 at 3.54 and 4 at 3.74 Å)", "Zn": "6 Zr at 2.74 Å and 2 Zn at 2.94 Å", "Sn": "9 Zr at 2.96 to 3.12 Å and 2 Sn at 3.56 Å"}, "shortest_distances_of_other_pairs_Å": {"Zn–Sn": 3.65}, "lowest_mixture_of_other_formulas": [{"formula": "Zr5Sn3", "space_group": "P6_3/mcm", "share_of_atoms": 0.533, "formation_energy_eV_per_atom": -0.633, "structure_is_from": "the Materials Project"}, {"formula": "Zr5Sn4", "space_group": "P6_3/mcm", "share_of_atoms": 0.3, "formation_energy_eV_per_atom": -0.65, "structure_is_from": "the Materials Project"}, {"formula": "ZrZn2", "space_group": "Fd-3m", "share_of_atoms": 0.167, "formation_energy_eV_per_atom": -0.374, "structure_is_from": "the Materials Project"}], "energy_above_that_mixture_meV_per_atom": -49}, "notes_on_the_results": {"notes": ["The relaxed crystal is itself among the listed phases, one from the Materials Project, and the Materials Project or the COD lists a sample in its space group.", "No lower state came from starting with parallel or opposed spins."]}, "run_times": {"relaxation_and_ground_state": ["r²SCAN single point, 7 runs (18 atoms): from 22 s (96 k-points, light settings) to 4.5 min (96 k-points, spin-polarised, light settings) on 4 vCPUs (AMD EPYC), summing to 15 min.", "r²SCAN single point, 4 runs: from 9 s (18 atoms, 324 k-points) to 79 s (36 atoms, 48 k-points, spin-polarised, light settings) on 16 vCPUs, summing to 3.4 min.", "r²SCAN relaxation (18 atoms, 175 k-points, 4 steps): 20 s on 16 vCPUs (AMD EPYC).", "r²SCAN single point with band energies (18 atoms, 175 k-points, bands at 78 k-points): 13 s on 16 vCPUs (AMD EPYC).", "r²SCAN single point with density of states (18 atoms, 80 k-points, 640-point k-mesh for the density of states): 23 s on 16 vCPUs (AMD EPYC).", "r²SCAN+SOC single point with density of states (18 atoms, 80 k-points, 640-point k-mesh for the density of states): 7.4 min on 16 vCPUs (AMD EPYC).", "Together these used 4.1 vCPU-hours."]}}